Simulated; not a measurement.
{"formula": "LiBaTe2", "space_group": "P4/nmm", "property": "optical response and colour of a metal", "method": {"name": "r²SCAN+rVV10", "program": "dft", "known_error": "In our tests on 21 metals, its reflectance near 633 nm missed the measured one by 4 percentage points in the median, but by 19 to 28 in copper, TiN and AuAl₂, and in an earlier test by 38 in VN."}, "notes": ["The spectrum is that of independent particles, without local fields or spin–orbit coupling. The free electrons' damping isn't calculated, but taken as 0.1 eV. The transitions between bands are smeared by 0.1 eV, and their lifetimes, which would smooth peaks and dips, are left out.", "A reflectance is a flat surface's at normal incidence, and the colour is that of its mirror reflection in daylight. They and ε are means over polarisations. The film is free-standing and has that mean ε, and the sunlight is AM1.5G. The sphere is far smaller than the wavelength, and a value for a range is a mean over photon energy. The dip is the lowest clear local minimum from 390 to 750 nm, and its place is only rough.", "The lowest plasmon is taken as the first energy at which ε₁ rises through zero with an ε₂ under 2, or under 5 if that zero is sharp. The strongest peak of energy loss can lie far higher."], "structure": {"origin_choice": 2, "cell": {"a": 4.697, "c": 11.368}, "sites": [["Li", "2a", 0.75, 0.25, 0], ["Ba", "2c", 0.25, 0.25, 0.2747], ["Te", "2b", 0.75, 0.25, 0.5], ["Te", "2c", 0.25, 0.25, 0.862]], "relaxed_in": "r²SCAN+rVV10", "starting_structure": "a calculated one from the Alexandria database"}, "values": {"unscreened_plasma_energy_of_free_electrons_eV": 4.3, "least_unscreened_plasma_energy_over_polarisations_eV": 0.09, "polarisation_of_plasmon_and_onset": "across c", "lowest_plasmon_eV": 2.13, "interband_onset_eV": null, "width_of_clear_window_above_plasmon_eV": 0.91, "reflectance_percent": {"450 nm": 15, "550 nm": 11, "633 nm": 41, "650 nm": 46}, "permittivity_at_633_nm": {"ε1": 1.7, "ε2": 0.93}, "dip_in_reflectance": {"wavelength_nm": 530, "reflectance_percent": 10}, "interband_ε2": {"0.5 eV": 0.21, "0.75 eV": 0.09, "1 eV": 0.11, "1.25 eV": 0.37, "1.5 eV": 0.51, "2 eV": 0.69, "3 eV": 1.5, "5 eV": 9.4}, "colour_CIELAB": {"L*": 48, "a*": 33, "b*": 6, "C*": 33}, "sunlight_absorbed_by_an_opaque_piece_percent": 53, "daylight_through_a_10_nm_film_percent": 90, "width_of_hyperbolic_range_eV": 1.68, "absorption_of_a_small_sphere_in_water_um2_per_um3": {"400 to 700 nm": 13, "700 to 1350 nm": 23}, "mean_interband_ε2_from_800_to_2500_nm": 0.24}, "ground_state": {"method": "r²SCAN+rVV10", "program": "dft", "energy_above_hull_meV_per_atom": 41, "magnetic_order": "none"}, "notes_on_the_results": {"notes": ["The free electrons' plasma energy is 4.30 eV (5.3 across c and 0.1 along c). The plasmon is given for light polarised across c, where the crystal conducts best. With the transitions between bands, the lowest plasmon lies at 2.13 eV, where that polarisation's ε₁ rises through zero and ε₂, with the free electrons' part, is 0.91. By axis, the lowest plasmons are: 2.13 eV across c and none under 8 eV along c.", "Up to 8 eV, the mean ε₂ of the transitions between bands has local peaks of 10 at 4.5 eV and 11 at 5.2 eV. For light polarised across c, the ε₂ of the transitions between bands is already over 1 at 0.3 eV, the lowest energy that is looked at, so no onset is given. But it falls under 1 higher up. Counting only energies below 5 eV, it stays there longest from 0.35 eV, and that stretch ends at 3.04 eV. It stays under 1 from the plasmon up to 3.04 eV, which is a clear window of 0.91 eV.", "At 633 nm, by axis, ε is −1.2 + 1.0i across c and 7.6 + 0.77i along c. Depending on the polarisation, it reflects 50% across c and 22% along c, a contrast of 28 points.", "Between 0.5 and 5 eV, a small sphere of it in water absorbs with its most prominent peak at 1.71 eV, where its cross-section for each volume is 114 μm² per μm³ and ε is −3.5 + 1.1i for the polarisation that absorbs most. The sphere's plasmon needs ε₁ near −3.5 and a small ε₂.", "From 0.3 eV, the lowest energy that is looked at, to 1.98 eV the crystal is hyperbolic: ε₁ is negative for one polarisation and positive for another, and in both larger in size than ε₂. The loss matters least at 1.06 eV, where ε is −19 + 2.4i across c and 7.3 + 0.24i along c. Its upper end is set by the negative ε₁, and just beyond it ε is −0.97 + 0.99i across c."]}, "run_times": {"this_property": ["r²SCAN+rVV10 single point with independent-particle optics (8 atoms, 256 k-points, 128-point k-mesh for the optics, 124 bands, k·p interpolation between the k-points): 2.1 min on 4 vCPUs (Intel Xeon)."]}}